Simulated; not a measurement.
{"formula": "Sc4TiO4Se4", "space_group": "C2/m", "property": "elastic stiffness", "method": {"name": "r²SCAN, from the stresses under small strains with the atoms relaxed, at 0 K", "program": "dft", "known_error": "In our tests of r²SCAN on semiconductors and insulators without moments, the bulk modulus was typically 6% from the measured one (167 crystals), and the shear modulus 4%, mostly too high (57). The strained cells have tetrahedra with Blöchl's correction."}, "caution": "Some of these results are doubtful; see the notes after them.", "structure": {"cell": {"a": 14.874, "b": 3.518, "c": 9.244, "beta": 117.34}, "sites": [["Sc", "4i", 0.2201, 0, 0.3354], ["Sc", "4i", 0.4705, 0, 0.6617], ["Ti", "2a", 0, 0, 0], ["O", "4i", 0.0542, 0, 0.2337], ["O", "4i", 0.3157, 0, 0.5876], ["Se", "4i", 0.1167, 0, 0.6348], ["Se", "4i", 0.3694, 0, 0.9836]], "relaxed_in": "r²SCAN", "starting_structure": "a calculated one from the Open Quantum Materials Database"}, "values": {"bulk_modulus_GPa": null, "shear_modulus_GPa": null, "young_modulus_GPa": null, "poisson_ratio": null, "elastically_stable": null, "elastic_constants_GPa": null, "density_g_per_cm3": 4.7}, "ground_state": {"method": "r²SCAN", "program": "dft", "energy_above_hull_meV_per_atom": 47, "magnetic_order": "none"}, "notes_on_the_results": {"notes": ["A strain of about 1% moves atoms by up to 0.22 Å, too far for the stresses to be taken as linear in it, so there are no reliable elastic constants. The crystal is very soft along that motion, or unstable. Atoms of the site Se1, counting that element's sites in the structure's order, move furthest, one of them roughly along b, under the strain ε₂ = +1%, ε₄ = −1.5% (x along a and y in the plane of a and b).", "A linear fit to the stresses all the same gives, in GPa, C₁₁ = 125, C₁₂ = 47.3, C₁₃ = 65.1, C₂₂ = 138, C₂₃ = 40.8, C₃₃ = 153, C₄₄ = 31.0, C₅₅ = 48.6, C₆₆ = 25.3, C₁₅ = 8.5, C₂₅ = 12.0, C₃₅ = 14.0, C₄₆ = 1.1 (atoms relaxed under strains of about 1%, x along a and y in the plane of a and b). Hill's mean of those gives a bulk modulus of 78.6 GPa and a shear modulus of 37.0 GPa. These numbers may be far off, and don't count as results.", "The remaining notes are on the crystal's structure and ground state.", "In r²SCAN, a gap as narrow as this crystal's is often half the real one, or less."]}, "run_times": {"this_property": ["r²SCAN relaxation in a fixed cell for the elastic constants, 8 runs (13 atoms, 14×14×14 k-mesh): from 65 s (6 steps) to 3.6 min (8 steps) on 16 vCPUs (AMD EPYC), summing to 16 min."]}}